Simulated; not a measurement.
{"formula": "Na2TlInSe4", "space_group": "I-4", "property": "effective masses", "method": {"name": "r²SCAN+rVV10 without spin–orbit coupling or phonons, as the bare bands' conductivity masses, averaged over each edge's carriers at 300 K", "program": "The DFT code and BoltzTraP2 26.3.1", "known_error": "In our tests against HSE06 with spin–orbit coupling, r²SCAN's mean masses were 8% off for the electrons of 12 semiconductors and 13% off for the holes of nine, which were mostly too light."}, "notes": ["A carrier's mass is the harmonic mean over directions.", "The distance to the next band is the least at one k-point, among the states within 0.1 eV of the edge.", "Spin–orbit coupling on its heavy atoms can change the masses markedly.", "The remaining notes are on the crystal's structure and ground state.", "The gap in r²SCAN+rVV10 is typically 20 to 30% too narrow, by our tests."], "values": {"electron_mass_mₑ": 0.27, "electron_masses_by_direction_mₑ": {"in the ab plane": 0.27, "along c": 0.26}, "electron_density_of_states_mass_mₑ": 0.25, "effective_density_of_conduction_states_at_300_K_per_cm3": 3.2e+18, "conduction_bottom_at": "Γ", "distance_to_the_next_conduction_band_eV": 1.64, "hole_mass_mₑ": 0.73, "hole_masses_by_direction_mₑ": {"in the ab plane": 1.2, "along c": 0.4}, "hole_density_of_states_mass_mₑ": 0.77, "effective_density_of_valence_states_at_300_K_per_cm3": 1.7e+19, "valence_top_at": "Γ", "distance_to_the_next_valence_band_eV": 0.36}, "structure": {"cell": {"a": 6.863, "c": 10.214}, "sites": [["Na", "2a", 0, 0, 0], ["Na", "2c", 0, 0.5, 0.25], ["Tl", "2b", 0, 0, 0.5], ["In", "2d", 0, 0.5, 0.75], ["Se", "8g", 0.2204, 0.2547, 0.6281]], "relaxed_in": "r²SCAN+rVV10", "starting_structure": "a calculated one from the Alexandria database"}, "ground_state": {"method": "r²SCAN+rVV10", "program": "dft", "energy_above_hull_meV_per_atom": 37, "magnetic_order": "none"}, "run_times": {"this_property": ["r²SCAN+rVV10 single point with band energies, 2 runs (8 atoms, 4×4×4 k-mesh): 27 s (bands at 36 k-points) and 37 s (bands at 68 k-points) on 4 vCPUs (Intel Xeon).", "r²SCAN+rVV10 single point with band energies, 4 runs (8 atoms, 4×4×4 k-mesh): from 17 s (bands at 155 k-points) to 30 s (bands at 320 k-points) on 16 vCPUs (Intel Xeon), summing to 90 s.", "BoltzTraP2, band interpolation and Boltzmann transport (8 atoms, 4 bands, 398 irreducible k-points): 11 s on 4 vCPUs (AMD EPYC).", "Together these used 29 vCPU-minutes."]}}